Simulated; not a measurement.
{"formula": "CdTcO4I", "space_group": "C2/m", "property": "refractive index and optical absorption", "method": {"name": "r²SCAN by independent particles, moved to HSE06's gap, without excitons, local fields, phonons or spin–orbit coupling", "program": "dft", "known_error": "In our tests on 54 crystals with direct gaps over 1.2 eV, it missed the refractive index measured below the gap by 3% on average, while Abbe numbers were about a quarter too high, and absorption near the edge was often only half the measured."}, "notes": ["If p, d or f levels of I form a band edge, spin–orbit coupling mixes them, which can brighten a weak or forbidden transition, though not one that parity forbids, and can shrink the spread between polarisations.", "The onsets share the error of HSE06's gap. In our tests on 25 oxides of early transition metals to which it gave 2 to 4 eV, HSE06 missed the measured gap, mostly an edge of absorption, by 0.4 eV on average, and was usually too wide.", "Coordinates of k are in the reciprocal axes of the conventional cell.", "The remaining notes are on the crystal's structure and ground state.", "The gap of an oxide of Zn, Cd, In or tetravalent Sn in r²SCAN is often half the real one."], "caution": "Some of these results are doubtful; see the notes after them.", "structure": {"cell": {"a": 9.894, "b": 7.362, "c": 10.096, "beta": 119.28}, "sites": [["Cd", "4i", 0.0325, 0, 0.2062], ["Tc", "4i", 0.2856, 0, 0.6547], ["O", "4i", 0.1297, 0, 0.686], ["O", "4i", 0.2213, 0, 0.463], ["O", "8j", 0.102, 0.3121, 0.2654], ["I", "4i", 0.2375, 0, 0.0832]], "relaxed_in": "r²SCAN", "starting_structure": "a calculated one from the Alexandria database"}, "values": {"refractive_index_at_long_wavelengths": 2.05, "electronic_permittivity": 4.2, "refractive_index_at_589_nm": 2.21, "refractive_index_at_589_nm_by_polarisation": {"along b": 2.17, "at 3° from c": 2.19, "nearly perpendicular to the bc plane": 2.26}, "birefringence_at_long_wavelengths": 0.101, "birefringence_at_589_nm": 0.091, "abbe_number": null, "onset_of_direct_absorption_at_1_per_μm_eV": 2.4, "onset_above_band_gap_eV": 0.21, "onset_of_direct_absorption_at_10_per_μm_eV": 2.94, "direct_absorption_at_589_nm_per_μm": 0, "efficiency_of_an_ideal_solar_cell_0.5_μm_thick_by_direct_absorption_percent": 14.5}, "ground_state": {"method": "r²SCAN", "program": "dft", "energy_above_hull_meV_per_atom": 10, "magnetic_order": "none"}, "notes_on_the_results": {"notes": ["Every transition is moved up by 0.63 eV, which makes the least direct gap 2.20 eV, as in HSE06. That is also its band gap, to within 0.02 eV.", "The transition across r²SCAN's least direct gap, at a point near k = (0.89, 0, −0.6), is weak: its Kane energy 2|p|²/m is 0.02 eV, as a mean over polarisations. The first transition at that point whose mean Kane energy is 1 eV or more lies 2.91 eV higher.", "Some polarisation reaches 1 per μm at 2.24 eV, and at 2.43 eV all of them do, a spread of 0.19 eV. The first polarisation lies along b and the last nearly perpendicular to the bc plane, 90° apart.", "Up to 9 eV, the mean ε₂, smoothed by 0.1 eV, has 5 peaks, of which the lowest in energy and the most prominent are 1.6 at 3.0 eV, 7.3 at 5.1 eV, 5.2 at 7.2 eV and 4.2 at 7.9 eV.", "The mean index rises by 0.2042 from 656 to 486 nm, for an Abbe number of 5.9, which doesn't count, since the crystal absorbs at or near those wavelengths.", "Sunlight (AM1.5G) offers 10.8 mA/cm² above the band gap of 2.19 eV, of which a film 500 nm thick on a mirror, with no reflection at its front, absorbs 8.4. With only the radiative loss of a perfect absorber with that gap, a film's efficiency would be 14.5%.", "Spin–orbit coupling, which is left out, narrows the least direct gap by 0.07 eV, and may move the onsets by as much."]}, "run_times": {"this_property": ["HSE06 single point with band energies (14 atoms, 45 k-points, bands at 8 k-points): 29 s on 16 vCPUs (Intel Xeon).", "r²SCAN single point with independent-particle optics (14 atoms, 63 k-points, 146 bands, k·p interpolation between the k-points): 1.8 min on 4 vCPUs (Intel Xeon).", "r²SCAN single point with independent-particle optics (14 atoms, 63 k-points, 1 k-point for the optics, 34 empty bands): 42 s on 4 vCPUs (Intel Xeon).", "Together these used 18 vCPU-minutes."]}}